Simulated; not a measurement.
{"subject": "A step of wet etching: the Sn–O bond of Sn(OH)₃–OSn(OH)₂CH₃, attacked in water by HF₂⁻, with 3 further water molecules", "context": "The cluster is a free molecule that stands for one site of a tin-oxo resist, with no lattice to hold it. A metal starts with at most four neighbours here, fewer than it has in many solids, and so may react far more easily than its film. Its levels include its uptake of water, which is taken to be fast, so they aren't like for like with a nonmetal's. It can take up only the case's own few waters, which it shares with any second metal, so it may still have too few. The etchant is met in buffered and dilute HF. Clusters and etchants are crossed systematically, so this needn't be a workable etch, and one step's rate isn't a film's etch rate.", "cluster_smiles": "[CH3][Sn]([OH])([OH])[O:2][Sn:1]([OH])([OH])[OH]", "etchant_smiles": "[F-:3].F", "numbered_atoms": "1 is the centre, 2 leaves it, and 3 or an atom like it attacks. Protons on N, O, S and halogens are free to move, so the names are of the starting forms.", "total_charge": -1, "method": {"search": "A learned potential (OrbMol-v2), with a correction for the solvent that we fitted to DFT, searched at random for the complexes, intermediates and saddles, with protons passing directly or by way of the other molecules. It kept only paths on which the named etchant breaks the named bond, though a water may bind the centre too, and which leave the cluster's other bonds whole. So an attack by another of the molecules, on another bond or on a capping group may be faster. It also left out structures with a further bridge to a metal, which can be much lower. Most of that search ran on a quicker network that we taught to copy the potential, which then refined the lowest. A second search tried more of the waters on each metal, and other ways of sharing them and their protons, at the minima and saddles of the likelier paths, and a third did so again at those that then seemed to decide the barrier. DFT converged those that seemed clearly lower, and ωB97M-V chose among them. B3LYP-D4 binds each of a metal's ligands about 10 kJ/mol more weakly than ωB97M-V. That, and its liking for H₃O⁺, were then allowed for in choosing those forms, the paths and the side wells. All structures are closed shells, so no path by way of radicals, or of the solid's own electrons and holes, was searched.", "structures_and_vibrations": "B3LYP-D4 in PySCF, in a C-PCM continuum of water with SMD's radii (but at least 2 Å for metals), then converged the lowest candidates, followed each saddle downhill to both its ends by relaxations in short steps, and gave the vibrations, by differences of its forces. Its basis is def2-SVP on H to F, and def2-TZVP on heavier atoms without the main groups' f functions, with diffuse functions on N, chalcogens and halogens. Every structure, vibration and energy here is from DFT or beyond. ", "energies": "Final energies are single points by PySCF, in the def2-TZVPD basis with density fitting, in SMD's continuum of water at 25 °C, with SMD18's radii for Br and I and at least 2 Å for each metal. Elements past Kr have def2's scalar-relativistic core potentials, and there is no other relativity, no spin–orbit coupling and no counterpoise correction. The second continuum is C-PCM, with 1.2 times the van der Waals radii (1.32 Å for H, and at least 2.4 Å for metals) and no surface tensions. The values in a vacuum are on the same structures. There most ions with two or more negative charges don't bind their last electrons, which only the basis holds in. CCSD(T) is a composite estimate of its basis limit in a vacuum, with ωB97M-V's solvation energy added: Hartree–Fock in quadruple zeta, MP2's correlation extrapolated from triple and quadruple zeta (both by PySCF), and Psi4's DLPNO-CCSD(T) less its local MP2 in triple zeta, with its normal cut-offs, but for a tight one on pairs and looser ones on triples. The bases are jun-cc-pV(n+d)Z for H, B to F and Al to Cl, cc-pwCVnZ for the d block, and aug-cc-pwCVnZ less its highest diffuse shell for the heavier p block, with core potentials from Cu on. The d block's outer cores and the heavier p block's d shells are correlated, and other cores are frozen. On 14 small reactions of ours, the local approximation was 0.014 eV (0.6% of their mean size) from canonical CCSD(T) on average, and at most 0.04 eV (3%), and bound every complex a little too weakly.", "charges_and_bond_orders": "Charges, Wiberg's bond orders (both in intrinsic atomic orbitals) and frontier levels are ωB97M-V's in SMD. Atoms are numbered by their lines in that point's own structure, and angles are in degrees.", "free_energies": "A free energy adds to each method's energy the zero-point and thermal terms of a rigid rotor and harmonic oscillator, with Grimme's free-rotor entropy for soft modes, at 1 mol/L. Each state is the lowest arrangement that was found for it, with no symmetry number or entropy of conformers, so values are for one bond. Changes of conformer and of hydrogen bonds, the moves of protons away from an intermediate's centre or within the reactants' and products' complexes, and a metal's uptake of water are all taken to be fast.", "barriers_and_rates": "The barrier is the largest rise in free energy along the path, from the separate reactants, their complex, or any intermediate that is reached before that rise's top. B3LYP-D4, with estimated thermal terms, judges which minima off the path are so reached. But where such a minimum seemed deep enough to raise the barrier, and its way in lay within about 30 kJ/mol of that top, ωB97M-V at 25 °C settles it for all methods. Every method's barrier is along the path that is lowest by ωB97M-V, which needn't be its own lowest. Rates are Eyring's, with no tunnelling or recrossing. The continuum is that of pure water at 25 °C at every temperature, which is a rough stand-in for a hot or concentrated bath, and its own entropy is counted in the energy. Bringing molecules together costs a gas's entropy here, so a barrier from the separate reactants probably grows too fast with temperature, by roughly 15 kJ/mol in 100 K, and these rates give no reliable activation energy."}, "known_errors": "These calculations missed their check against measurements, in every method. On 31 measured rates of molecules in water, ωB97M-V's barriers are 13 kJ/mol (17%) off on average, which is over a hundredfold in rate. It orders 49 of 53 clearly different pairs of molecules' rates rightly, but its differences are about as far off as the measured ones are large. Against 19 etch rates of Si, Ge and their compounds, each taken as one site's barrier, it's 27 kJ/mol (30%) off, and orders only 16 of 21 clear pairs rightly, so it doesn't predict selectivities. Its 22 activation energies are 30 kJ/mol (51%) too low on average. No molecule tested an oxidation, fluoride's attack on Si, or any bond of Si or Ge but Si–O, and nothing tested HfO₂, ZrO₂, a low-k film or any III–V compound but AlN. For metals, ωB97M-V's barriers are 15 kJ/mol (29%) too low on average for eight exchanges on dissolved Al and Ga. Against nine etch rates of metals' oxides they are 44 (54%) too low, and order only 8 of 14 clear pairs rightly. In our own tests, three new searches in place of the one, with an earlier and less thorough way of following them up, moved 102 barriers by 4 kJ/mol (6%) on average, 13 of them by over 10, and by at most 26. Converging and vibrating the structures again in a triple-zeta basis on every atom moved 21 smaller cases' barriers by 1.2 kJ/mol (1.4%) on average, and by at most 4. The forces leave out the grid's response. Adding it, on a finer grid, moved 34 structures' free energies by 0.3 kJ/mol on average (0.4% of a typical barrier), and by at most 3.", "separate_reactants": {"about": "The zero of every level is the cluster alone at 1 mol/L, and the etchant together with its waters at 1 mol/L, each in the continuum. Its metal has taken up no more water there, so the other levels include any that it then binds. The etchant's waters are arranged as in a further search, for forms with fewer hydrogen bonds, whose softer vibrations lower the free energy. ", "cluster": {"centre": "Sn6", "centre's_charge": 2.01, "centre's_neighbours": [{"atoms": "Sn6–O5", "group": "O(Sn), which leaves", "length_ang": 1.967, "bond_order": 0.71, "charge": -1.04, "hydrogen_bonds_accepted": 0}, {"atoms": "Sn6–O7", "group": "OH", "length_ang": 1.985, "bond_order": 0.7, "charge": -0.94, "hydrogen_bonds_accepted": 0, "angle_from_the_leaving_atom": 109}, {"atoms": "Sn6–O8", "group": "OH", "length_ang": 1.983, "bond_order": 0.7, "charge": -0.92, "hydrogen_bonds_accepted": 0, "angle_from_the_leaving_atom": 112}, {"atoms": "Sn6–O9", "group": "OH", "length_ang": 1.981, "bond_order": 0.7, "charge": -0.92, "hydrogen_bonds_accepted": 0, "angle_from_the_leaving_atom": 113}], "highest_filled_eV": -10.834, "lowest_empty_eV": -0.258}, "etchant_with_its_waters": {"molecules": "HF₂⁻ + 3 H₂O", "highest_filled_eV": -11.33, "imaginary_modes_counted_as_real_per_cm": ["52i"]}}, "mechanism": "binding first: the metal takes a new group, beside its waters or in place of one, and the bond breaks afterwards", "lowest_path_found": [{"point": "the reactants' complex", "molecules": "Sn₂CH₁₅O₉⁺ + 2 F⁻", "free_energy_at_25_C_kJ_per_mol": {"ωB97M-V": -26.0, "PBE0-D3(BJ)": -17.4, "r²SCAN-D4": -46.3, "LC-ωPBE-D3(BJ)": -21.3, "ωB97M-V in C-PCM": -42.6}, "energy_without_thermal_terms_by_ωB97M-V_kJ_per_mol": -125.2, "centre": "Sn6", "centre's_charge": 1.93, "centre's_neighbours": [{"atoms": "Sn6–O5", "group": "O(Sn), which leaves", "length_ang": 2.025, "bond_order": 0.58, "charge": -1.05, "hydrogen_bonds_accepted": 0}, {"atoms": "Sn6–O7", "group": "OH", "length_ang": 2.081, "bond_order": 0.49, "charge": -0.91, "hydrogen_bonds_accepted": 1, "angle_from_the_leaving_atom": 89}, {"atoms": "Sn6–O8", "group": "OH", "length_ang": 2.035, "bond_order": 0.59, "charge": -0.97, "hydrogen_bonds_accepted": 0, "angle_from_the_leaving_atom": 176}, {"atoms": "Sn6–O9", "group": "OH₂", "length_ang": 2.242, "bond_order": 0.33, "charge": -0.77, "hydrogen_bonds_accepted": 0, "angle_from_the_leaving_atom": 94}, {"atoms": "Sn6–O12", "group": "OH₂", "length_ang": 2.211, "bond_order": 0.35, "charge": -0.77, "hydrogen_bonds_accepted": 0, "angle_from_the_leaving_atom": 88}, {"atoms": "Sn6–O14", "group": "OH", "length_ang": 2.036, "bond_order": 0.58, "charge": -0.98, "hydrogen_bonds_accepted": 0, "angle_from_the_leaving_atom": 92}]}, {"point": "saddle 1", "what": "Between the two ends of its descents, Sn6–F11 forms.", "unstable_mode_per_cm": "86i", "that_mode_mostly_changes": ["Sn6–F11"], "free_energy_at_25_C_kJ_per_mol": {"ωB97M-V": -7.4, "PBE0-D3(BJ)": 5.5, "r²SCAN-D4": -28.3, "LC-ωPBE-D3(BJ)": -0.4, "ωB97M-V in C-PCM": -23.3}, "energy_without_thermal_terms_by_ωB97M-V_kJ_per_mol": -105.2, "centre": "Sn6", "centre's_charge": 1.95, "centre's_neighbours": [{"atoms": "Sn6–O5", "group": "OH(Sn), which leaves", "length_ang": 2.144, "bond_order": 0.4, "charge": -0.86, "hydrogen_bonds_accepted": 0}, {"atoms": "Sn6–O7", "group": "OH", "length_ang": 2.039, "bond_order": 0.56, "charge": -0.9, "hydrogen_bonds_accepted": 1, "angle_from_the_leaving_atom": 89}, {"atoms": "Sn6–O8", "group": "OH", "length_ang": 2.042, "bond_order": 0.6, "charge": -0.97, "hydrogen_bonds_accepted": 0, "angle_from_the_leaving_atom": 166}, {"atoms": "Sn6–O9", "group": "OH", "length_ang": 2.0, "bond_order": 0.65, "charge": -0.98, "hydrogen_bonds_accepted": 0, "angle_from_the_leaving_atom": 93}, {"atoms": "Sn6–F11", "group": "F", "length_ang": 3.016, "bond_order": 0.06, "charge": -0.7, "hydrogen_bonds_accepted": 2, "angle_from_the_leaving_atom": 72}, {"atoms": "Sn6–O14", "group": "OH", "length_ang": 2.019, "bond_order": 0.63, "charge": -0.95, "hydrogen_bonds_accepted": 0, "angle_from_the_leaving_atom": 81}]}, {"point": "intermediate 1", "what": "an intermediate with the bond whole, and a new group other than water on the metal", "molecules": "Sn₂CH₁₄O₉F⁻ + HF", "free_energy_at_25_C_kJ_per_mol": {"ωB97M-V": -69.2, "PBE0-D3(BJ)": -50.4, "r²SCAN-D4": -88.2, "LC-ωPBE-D3(BJ)": -60.9, "ωB97M-V in C-PCM": -84.3}, "energy_without_thermal_terms_by_ωB97M-V_kJ_per_mol": -156.0, "centre": "Sn6", "centre's_charge": 1.96, "centre's_neighbours": [{"atoms": "Sn6–O5", "group": "OH(Sn), which leaves", "length_ang": 2.184, "bond_order": 0.35, "charge": -0.85, "hydrogen_bonds_accepted": 0}, {"atoms": "Sn6–O7", "group": "OH", "length_ang": 2.046, "bond_order": 0.57, "charge": -0.98, "hydrogen_bonds_accepted": 0, "angle_from_the_leaving_atom": 177}, {"atoms": "Sn6–O8", "group": "OH", "length_ang": 2.081, "bond_order": 0.49, "charge": -0.9, "hydrogen_bonds_accepted": 1, "angle_from_the_leaving_atom": 84}, {"atoms": "Sn6–O9", "group": "OH", "length_ang": 2.081, "bond_order": 0.48, "charge": -0.9, "hydrogen_bonds_accepted": 1, "angle_from_the_leaving_atom": 91}, {"atoms": "Sn6–F10", "group": "F", "length_ang": 2.045, "bond_order": 0.43, "charge": -0.7, "hydrogen_bonds_accepted": 0, "angle_from_the_leaving_atom": 86}, {"atoms": "Sn6–O13", "group": "OH", "length_ang": 2.041, "bond_order": 0.58, "charge": -1.0, "hydrogen_bonds_accepted": 0, "angle_from_the_leaving_atom": 86}], "imaginary_modes_counted_as_real_per_cm": ["9i"]}, {"point": "saddle 2", "what": "Between the two ends of its descents, Sn6–F11 forms.", "unstable_mode_per_cm": "87i", "that_mode_mostly_changes": ["Sn6–F11"], "free_energy_at_25_C_kJ_per_mol": {"ωB97M-V": -30.1, "PBE0-D3(BJ)": -13.3, "r²SCAN-D4": -44.7, "LC-ωPBE-D3(BJ)": -20.5, "ωB97M-V in C-PCM": -50.6}, "energy_without_thermal_terms_by_ωB97M-V_kJ_per_mol": -123.7, "centre": "Sn6", "centre's_charge": 1.98, "centre's_neighbours": [{"atoms": "Sn6–O5", "group": "OH(Sn), which leaves", "length_ang": 2.114, "bond_order": 0.42, "charge": -0.87, "hydrogen_bonds_accepted": 0}, {"atoms": "Sn6–O7", "group": "OH", "length_ang": 2.026, "bond_order": 0.58, "charge": -0.91, "hydrogen_bonds_accepted": 1, "angle_from_the_leaving_atom": 86}, {"atoms": "Sn6–O8", "group": "OH", "length_ang": 1.982, "bond_order": 0.69, "charge": -0.97, "hydrogen_bonds_accepted": 0, "angle_from_the_leaving_atom": 93}, {"atoms": "Sn6–O9", "group": "OH", "length_ang": 2.0, "bond_order": 0.66, "charge": -0.96, "hydrogen_bonds_accepted": 0, "angle_from_the_leaving_atom": 92}, {"atoms": "Sn6–F10", "group": "F", "length_ang": 2.042, "bond_order": 0.44, "charge": -0.7, "hydrogen_bonds_accepted": 0, "angle_from_the_leaving_atom": 176}, {"atoms": "Sn6–F11", "group": "F", "length_ang": 2.939, "bond_order": 0.07, "charge": -0.7, "hydrogen_bonds_accepted": 2, "angle_from_the_leaving_atom": 74}]}, {"point": "intermediate 2", "what": "an intermediate with the bond whole, and a new group other than water on the metal", "molecules": "Sn₂CH₁₁O₇F₂⁻ + 2 H₂O", "free_energy_at_25_C_kJ_per_mol": {"ωB97M-V": -89.4, "PBE0-D3(BJ)": -72.7, "r²SCAN-D4": -101.0, "LC-ωPBE-D3(BJ)": -80.7, "ωB97M-V in C-PCM": -108.9}, "energy_without_thermal_terms_by_ωB97M-V_kJ_per_mol": -185.0, "centre": "Sn6", "centre's_charge": 2.01, "centre's_neighbours": [{"atoms": "Sn6–O5", "group": "OH(Sn), which leaves", "length_ang": 2.187, "bond_order": 0.34, "charge": -0.85, "hydrogen_bonds_accepted": 0}, {"atoms": "Sn6–O7", "group": "OH", "length_ang": 2.044, "bond_order": 0.56, "charge": -0.92, "hydrogen_bonds_accepted": 1, "angle_from_the_leaving_atom": 89}, {"atoms": "Sn6–O8", "group": "OH", "length_ang": 2.046, "bond_order": 0.55, "charge": -0.91, "hydrogen_bonds_accepted": 1, "angle_from_the_leaving_atom": 89}, {"atoms": "Sn6–O9", "group": "OH", "length_ang": 2.052, "bond_order": 0.52, "charge": -0.91, "hydrogen_bonds_accepted": 1, "angle_from_the_leaving_atom": 90}, {"atoms": "Sn6–F10", "group": "F", "length_ang": 2.034, "bond_order": 0.44, "charge": -0.69, "hydrogen_bonds_accepted": 0, "angle_from_the_leaving_atom": 84}, {"atoms": "Sn6–F11", "group": "F", "length_ang": 2.031, "bond_order": 0.45, "charge": -0.7, "hydrogen_bonds_accepted": 0, "angle_from_the_leaving_atom": 175}]}, {"point": "saddle 3", "what": "Between the two ends of its descents, Sn6–O5 breaks.", "unstable_mode_per_cm": "69i", "that_mode_mostly_changes": ["O5–Sn6"], "free_energy_at_25_C_kJ_per_mol": {"ωB97M-V": -46.6, "PBE0-D3(BJ)": -30.3, "r²SCAN-D4": -57.1, "LC-ωPBE-D3(BJ)": -33.5, "ωB97M-V in C-PCM": -60.3}, "energy_without_thermal_terms_by_ωB97M-V_kJ_per_mol": -148.2, "centre": "Sn6", "centre's_charge": 2.0, "centre's_neighbours": [{"atoms": "Sn6–O5", "group": "OH(Sn), which leaves", "length_ang": 3.081, "bond_order": 0.06, "charge": -0.89, "hydrogen_bonds_accepted": 1}, {"atoms": "Sn6–O7", "group": "OH", "length_ang": 1.994, "bond_order": 0.66, "charge": -0.95, "hydrogen_bonds_accepted": 0, "angle_from_the_leaving_atom": 60}, {"atoms": "Sn6–O8", "group": "OH", "length_ang": 1.998, "bond_order": 0.66, "charge": -0.94, "hydrogen_bonds_accepted": 0, "angle_from_the_leaving_atom": 169}, {"atoms": "Sn6–O9", "group": "OH", "length_ang": 1.996, "bond_order": 0.65, "charge": -0.91, "hydrogen_bonds_accepted": 1, "angle_from_the_leaving_atom": 77}, {"atoms": "Sn6–F10", "group": "F", "length_ang": 2.062, "bond_order": 0.4, "charge": -0.66, "hydrogen_bonds_accepted": 1, "angle_from_the_leaving_atom": 95}, {"atoms": "Sn6–F11", "group": "F", "length_ang": 2.049, "bond_order": 0.41, "charge": -0.67, "hydrogen_bonds_accepted": 1, "angle_from_the_leaving_atom": 85}]}, {"point": "the products' complex", "molecules": "SnH₅O₄F₂⁻ + SnCH₈O₄ + H₂O", "free_energy_at_25_C_kJ_per_mol": {"ωB97M-V": -74.3, "PBE0-D3(BJ)": -55.0, "r²SCAN-D4": -86.0, "LC-ωPBE-D3(BJ)": -63.9, "ωB97M-V in C-PCM": -88.7}, "energy_without_thermal_terms_by_ωB97M-V_kJ_per_mol": -166.4, "centre": "Sn6", "centre's_charge": 1.99, "centre's_neighbours": [{"atoms": "Sn6–O5", "group": "OH(Sn), which leaves", "length_ang": 4.041, "bond_order": 0, "charge": -0.91, "hydrogen_bonds_accepted": 1}, {"atoms": "Sn6–O7", "group": "OH", "length_ang": 2.07, "bond_order": 0.5, "charge": -0.9, "hydrogen_bonds_accepted": 1}, {"atoms": "Sn6–O8", "group": "OH", "length_ang": 2.019, "bond_order": 0.61, "charge": -0.99, "hydrogen_bonds_accepted": 0}, {"atoms": "Sn6–O9", "group": "OH", "length_ang": 2.038, "bond_order": 0.58, "charge": -0.98, "hydrogen_bonds_accepted": 0}, {"atoms": "Sn6–F10", "group": "F", "length_ang": 2.028, "bond_order": 0.44, "charge": -0.7, "hydrogen_bonds_accepted": 0}, {"atoms": "Sn6–F11", "group": "F", "length_ang": 2.064, "bond_order": 0.4, "charge": -0.67, "hydrogen_bonds_accepted": 1}, {"atoms": "Sn6–O14", "group": "OH₂", "length_ang": 2.193, "bond_order": 0.34, "charge": -0.75, "hydrogen_bonds_accepted": 0}]}], "barrier": {"at_25_C_kJ_per_mol": {"ωB97M-V": 42.8, "PBE0-D3(BJ)": 42.4, "r²SCAN-D4": 43.8, "LC-ωPBE-D3(BJ)": 47.2, "ωB97M-V in C-PCM": 48.5}, "range_over_the_methods_kJ_per_mol": 6.1, "that_range_as_percent_of_ωB97M-V's_barrier": 14, "by_ωB97M-V_it_runs": "from intermediate 2 to saddle 3", "its_parts_by_ωB97M-V_kJ_per_mol": {"energy_in_a_vacuum": 69.9, "the_continuum": -33.1, "zero_point_energy": 2.9, "thermal_enthalpy": -2.9, "minus_T_times_entropy": 6.0}, "the_same_rise_by_the_structures'_B3LYP-D4_kJ_per_mol": 47.9}, "rates": [{"celsius": 25, "barrier_by_ωB97M-V_kJ_per_mol": 42.8, "log10_of_the_rate_per_second_with_1_mol_per_L_of_etchant": {"ωB97M-V": 5.3, "PBE0-D3(BJ)": 5.4, "r²SCAN-D4": 5.1, "LC-ωPBE-D3(BJ)": 4.5, "ωB97M-V in C-PCM": 4.3}}, {"celsius": 80, "barrier_by_ωB97M-V_kJ_per_mol": 43.8, "log10_of_the_rate_per_second_with_1_mol_per_L_of_etchant": {"ωB97M-V": 6.4, "PBE0-D3(BJ)": 6.5, "r²SCAN-D4": 6.2, "LC-ωPBE-D3(BJ)": 5.7, "ωB97M-V in C-PCM": 5.5}}], "other_minima": [{"point": "intermediate 3", "what": "an intermediate with the bond whole, and a new group other than water on the metal", "molecules": "Sn₂CH₁₁O₇F₂⁻ + 2 H₂O", "free_energy_at_25_C_kJ_per_mol": {"ωB97M-V": -73.6, "PBE0-D3(BJ)": -56.1, "r²SCAN-D4": -85.8, "LC-ωPBE-D3(BJ)": -63.2, "ωB97M-V in C-PCM": -87.9}, "energy_without_thermal_terms_by_ωB97M-V_kJ_per_mol": -173.1, "centre": "Sn6", "centre's_charge": 1.99, "centre's_neighbours": [{"atoms": "Sn6–O5", "group": "O(Sn), which leaves", "length_ang": 2.029, "bond_order": 0.56, "charge": -1.02, "hydrogen_bonds_accepted": 1}, {"atoms": "Sn6–O7", "group": "OH", "length_ang": 2.027, "bond_order": 0.6, "charge": -0.98, "hydrogen_bonds_accepted": 0, "angle_from_the_leaving_atom": 96}, {"atoms": "Sn6–O8", "group": "OH", "length_ang": 2.069, "bond_order": 0.51, "charge": -0.91, "hydrogen_bonds_accepted": 1, "angle_from_the_leaving_atom": 94}, {"atoms": "Sn6–O9", "group": "OH₂", "length_ang": 2.234, "bond_order": 0.32, "charge": -0.73, "hydrogen_bonds_accepted": 0, "angle_from_the_leaving_atom": 91}, {"atoms": "Sn6–F10", "group": "F", "length_ang": 2.044, "bond_order": 0.42, "charge": -0.66, "hydrogen_bonds_accepted": 1, "angle_from_the_leaving_atom": 89}, {"atoms": "Sn6–F11", "group": "F", "length_ang": 2.021, "bond_order": 0.45, "charge": -0.69, "hydrogen_bonds_accepted": 0, "angle_from_the_leaving_atom": 172}]}], "ways_into_side_wells": [{"from": "intermediate 2", "to": "intermediate 3", "point": "saddle 4", "what": "Between the two ends of its descents, H19 moves from O14 to O4 and H23 moves from O5 to O14.", "unstable_mode_per_cm": "832i", "that_mode_mostly_changes": ["O14–H23", "O5–H23", "O14–H19"], "free_energy_at_25_C_kJ_per_mol": {"ωB97M-V": -49.3, "PBE0-D3(BJ)": -37.1, "r²SCAN-D4": -79.1, "LC-ωPBE-D3(BJ)": -44.7, "ωB97M-V in C-PCM": -67.4}, "energy_without_thermal_terms_by_ωB97M-V_kJ_per_mol": -133.1, "centre": "Sn6", "centre's_charge": 1.99, "centre's_neighbours": [{"atoms": "Sn6–O5", "group": "OH(Sn), which leaves", "length_ang": 2.096, "bond_order": 0.45, "charge": -0.93, "hydrogen_bonds_accepted": 0}, {"atoms": "Sn6–O7", "group": "OH", "length_ang": 2.072, "bond_order": 0.49, "charge": -0.91, "hydrogen_bonds_accepted": 1, "angle_from_the_leaving_atom": 91}, {"atoms": "Sn6–O8", "group": "OH", "length_ang": 2.083, "bond_order": 0.49, "charge": -0.89, "hydrogen_bonds_accepted": 1, "angle_from_the_leaving_atom": 91}, {"atoms": "Sn6–O9", "group": "OH", "length_ang": 2.04, "bond_order": 0.58, "charge": -0.97, "hydrogen_bonds_accepted": 0, "angle_from_the_leaving_atom": 92}, {"atoms": "Sn6–F10", "group": "F", "length_ang": 2.04, "bond_order": 0.43, "charge": -0.7, "hydrogen_bonds_accepted": 0, "angle_from_the_leaving_atom": 89}, {"atoms": "Sn6–F11", "group": "F", "length_ang": 2.041, "bond_order": 0.43, "charge": -0.7, "hydrogen_bonds_accepted": 0, "angle_from_the_leaving_atom": 178}], "other_changing_bonds": [{"atoms": "O4–H19", "length_ang": 1.095, "bond_order": 0.55}, {"atoms": "O5–H23", "length_ang": 1.154, "bond_order": 0.48}, {"atoms": "O14–H19", "length_ang": 1.374, "bond_order": 0.3}, {"atoms": "O14–H23", "length_ang": 1.286, "bond_order": 0.37}]}], "net_reaction": {"about": "That bond's reaction with the neutral reagent, between separate molecules in the continuum with no explicit water, each at 1 mol/L but for water, which is pure. Against eight measured equilibria, ωB97M-V's net reactions are 28 kJ/mol (109%) too favourable for the four in which HF replaces a borate's OH, and 6 (47%) off on average for the rest. Against the NBS tables (Wagman et al., J. Phys. Chem. Ref. Data 11, Suppl. 2, 1982), ωB97M-V in SMD hydrates a lone HF 14 kJ/mol (43%) too weakly, and a water 4 kJ/mol (16%) too strongly, which by itself makes the side with HF too high.", "smiles": "F + [CH3][Sn]([OH])([OH])[O][Sn]([OH])([OH])[OH] >> [CH3][Sn]([OH])([OH])[OH] + [OH][Sn]([OH])([OH])[F]", "free_energy_at_25_C_kJ_per_mol": {"ωB97M-V": -31.3, "PBE0-D3(BJ)": -28.5, "r²SCAN-D4": -31.0, "LC-ωPBE-D3(BJ)": -32.2, "CCSD(T)": -22.8, "ωB97M-V in C-PCM": -22.8}, "energy_without_thermal_terms_by_ωB97M-V_kJ_per_mol": -9.3}, "other_saddles_or_held_points": {"about": "These are the structures' own B3LYP-D4 energies, with no thermal terms, above the reactants' complex. None is on the paths above.", "list": [{"between": ["intermediate 2", "an intermediate with the bond whole, and a new group other than water on the metal"], "is_a_saddle": true, "energy_kJ_per_mol": -4.9, "changing_bonds_ang": ["Sn–O 2.48", "O–H 1.22", "O–H 1.20"]}, {"between": ["intermediate 3", "an intermediate with the bond whole, and a new group other than water on the metal"], "is_a_saddle": true, "energy_kJ_per_mol": 12.9, "changing_bonds_ang": ["Sn–F 3.15"]}, {"between": ["intermediate 1", "an intermediate with the bond whole, and a new group other than water on the metal"], "is_a_saddle": true, "energy_kJ_per_mol": 15.4, "changing_bonds_ang": ["O–H 1.27", "O–H 1.16"]}, {"between": ["the products' complex", "an intermediate with the bond whole, and a new group other than water on the metal"], "is_a_saddle": true, "energy_kJ_per_mol": 15.9, "changing_bonds_ang": ["O–Sn 3.23"]}, {"between": ["the products' complex", "intermediate 1"], "is_a_saddle": true, "energy_kJ_per_mol": 29.1, "changing_bonds_ang": ["O–Sn 2.94"]}, {"between": ["the reactants' complex", "an intermediate with the bond whole, and a new group other than water on the metal"], "is_a_saddle": true, "energy_kJ_per_mol": 40.7, "changing_bonds_ang": ["Sn–F 3.04"]}]}, "starts_in_the_search": 9523, "series": ["Sn(OH)–OSn(OH)₂CH₃, with OH or CH₃ on the centre, in which what changes is the number of CH₃ groups on the centre", "Sn(OH)₃–OSn(OH)₂CH₃ with each etchant"], "structures_ang": {"the separate cluster": ["C 1.131 -0.032 -2.903", "Sn -0.026 0.594 -1.240", "O 0.807 1.828 0.129", "O -1.703 1.560 -1.751", "O -0.680 -0.876 -0.050", "Sn -0.523 -1.006 1.907", "O 0.363 0.633 2.590", "O 0.402 -2.670 2.458", "O -2.261 -1.334 2.800", "H 0.543 -0.776 -3.456", "H 2.060 -0.470 -2.515", "H 1.336 0.851 -3.522", "H 1.737 2.027 -0.071", "H -2.238 1.785 -0.972", "H 0.610 1.175 1.798", "H 1.297 -2.720 2.083", "H -2.856 -0.569 2.715"], "the reactants' complex": ["C 3.491 -1.267 -0.962", "Sn 1.616 -0.354 -0.591", "O 0.686 -0.860 -2.535", "O 1.224 1.595 -0.993", "O 0.056 -1.096 0.336", "Sn -1.397 -0.151 1.385", "O 0.046 0.416 2.774", "O -2.951 0.781 2.311", "O -1.049 1.833 0.399", "F -1.637 -1.482 -2.402", "F -3.029 1.966 -1.086", "O -2.714 -0.423 -0.369", "O 2.238 0.459 1.446", "O -2.029 -1.892 2.230", "H 4.275 -0.560 -0.662", "H 3.552 -1.498 -2.033", "H 3.543 -2.184 -0.360", "H 1.048 1.730 -1.938", "H -1.460 -2.622 1.943", "H -0.212 1.214 3.261", "H -2.904 1.739 2.176", "H -1.830 2.003 -0.246", "H 2.648 1.340 1.424", "H -2.959 0.501 -0.720", "H -2.262 -0.886 -1.152", "H 1.161 -1.534 -3.047", "H 1.406 0.528 2.046", "H -0.214 1.853 -0.149", "H -0.342 -1.153 -2.485"], "saddle 1": ["C -1.216 1.282 2.751", "Sn 0.264 0.212 1.644", "O -0.624 -1.823 2.057", "O 1.562 -1.044 0.404", "O -0.877 0.187 -0.186", "Sn -0.554 -0.116 -2.284", "O 1.458 -0.045 -1.961", "O -0.363 0.086 -4.306", "O -0.951 -2.074 -2.180", "F 0.137 -3.122 0.098", "F 0.813 2.460 -1.514", "O 1.307 1.903 0.762", "O 1.705 -0.044 3.061", "O -2.209 1.035 -2.383", "H -2.129 0.674 2.803", "H -0.824 1.470 3.760", "H -1.417 2.230 2.235", "H -1.590 -1.789 2.151", "H -2.414 1.236 -3.311", "H 1.648 -0.637 -0.529", "H 0.488 -0.272 -4.602", "H -0.600 -2.457 -1.340", "H -1.729 0.637 -0.065", "H 1.076 2.170 -0.268", "H 2.273 1.869 0.847", "H 1.618 0.921 -1.871", "H 2.454 -0.552 2.714", "H 1.112 -1.935 0.237", "H -0.418 -2.463 1.278"], "intermediate 1": ["C 1.868 -0.437 -3.037", "Sn 0.612 0.350 -1.497", "O 1.861 1.862 -0.652", "O -0.526 1.638 -2.615", "O -0.658 0.758 0.139", "Sn -1.457 -0.241 1.909", "O -2.313 -1.142 3.534", "O -2.134 -1.642 0.526", "O 0.231 -1.453 2.023", "F -3.156 0.850 1.582", "F 1.741 2.193 1.681", "O 1.673 -0.936 0.022", "O -0.612 1.271 2.987", "O -0.875 -1.328 -1.658", "H 1.568 0.012 -3.993", "H 2.909 -0.177 -2.803", "H 1.748 -1.528 -3.072", "H 1.727 2.718 -1.088", "H 0.736 -1.246 2.824", "H -3.197 -0.777 3.691", "H -3.080 -1.514 0.356", "H -1.411 -1.500 -0.786", "H -0.638 1.713 0.306", "H 1.113 -1.183 0.861", "H 1.997 -1.770 -0.354", "H 0.196 1.593 2.538", "H 1.787 2.043 0.586", "H -1.228 2.050 -2.088", "H -0.481 -2.175 -1.922"], "saddle 2": ["C -1.649 2.428 -0.597", "Sn 0.248 1.445 -0.713", "O 0.994 -0.175 3.018", "O 0.819 1.944 1.459", "O -0.685 -0.373 0.130", "Sn -0.346 -2.459 0.189", "O -0.499 -2.279 2.202", "O 1.517 -2.278 -0.462", "O -2.134 -2.838 -0.623", "F -0.008 -4.464 0.376", "F -0.771 -1.789 -2.641", "O 1.972 0.345 -0.639", "O 1.292 3.052 -1.482", "O -0.064 0.494 -2.660", "H -1.989 2.434 0.447", "H -1.535 3.456 -0.968", "H -2.362 1.874 -1.223", "H 0.844 1.137 2.065", "H 0.214 2.579 1.877", "H -0.299 -3.116 2.650", "H 0.707 0.554 -3.246", "H -2.019 -2.466 -1.525", "H 2.554 0.653 0.073", "H 0.429 -0.955 2.764", "H 1.734 -1.309 -0.548", "H -1.595 -0.178 0.405", "H 2.223 2.823 -1.625", "H 0.782 0.010 3.945", "H -0.377 -0.549 -2.652"], "intermediate 2": ["C 1.594 0.095 -3.049", "Sn 1.079 0.855 -1.134", "O 2.277 1.528 0.343", "O 0.505 2.767 -1.592", "O -0.839 0.486 -0.396", "Sn -1.760 -0.470 1.342", "O -1.573 1.281 2.380", "O -1.900 -2.208 0.271", "O 0.085 -1.095 1.986", "F -3.501 0.184 0.520", "F -2.783 -1.312 2.881", "O 1.505 -1.154 -0.183", "O 0.674 2.833 2.206", "O 0.001 -2.969 -1.413", "H 0.861 -0.681 -3.307", "H 1.562 0.921 -3.771", "H 2.602 -0.337 -2.988", "H 2.749 0.800 0.778", "H 0.456 -0.470 2.629", "H -2.382 1.811 2.305", "H -2.785 -2.291 -0.115", "H 0.217 -3.894 -1.219", "H -1.432 1.186 -0.719", "H 1.051 -1.177 0.723", "H 1.055 -1.886 -0.697", "H 1.260 2.374 1.564", "H -0.138 2.271 2.248", "H 0.318 3.287 -0.794", "H -0.756 -2.737 -0.799"], "saddle 3": ["C 3.189 -0.219 -2.451", "Sn 1.241 -0.225 -1.603", "O -0.237 1.065 -2.135", "O 1.983 1.635 -0.254", "O 0.778 -0.950 0.231", "Sn -2.285 -1.074 0.544", "O -1.176 -2.644 1.075", "O -4.229 -1.526 0.638", "O -1.958 0.817 -0.005", "F -2.288 -0.404 2.494", "F -2.269 -1.672 -1.416", "O 0.310 -1.790 -2.508", "O -0.022 2.181 1.376", "O 0.151 0.274 3.384", "H 3.229 -0.993 -3.228", "H 3.911 -0.431 -1.651", "H 3.374 0.776 -2.879", "H -0.761 -0.023 3.159", "H -1.459 0.866 -0.860", "H -0.267 -2.359 0.834", "H -4.585 -1.326 1.519", "H 0.106 0.562 4.307", "H 1.012 -0.355 0.961", "H -0.614 -1.844 -2.191", "H 0.136 1.606 2.160", "H 1.244 1.922 0.370", "H -0.770 1.726 0.910", "H 2.220 2.418 -0.775", "H 0.035 1.987 -2.005"], "the products' complex": ["C -2.723 -3.124 -0.672", "Sn -1.268 -1.682 -1.238", "O -0.770 -1.370 1.011", "O -1.441 -1.694 -3.282", "O 0.727 -1.993 -1.348", "Sn 2.018 1.508 0.205", "O 1.403 -0.070 1.395", "O 1.901 0.564 -1.576", "O 4.013 1.190 0.469", "F 2.302 3.247 -0.798", "F 1.941 2.694 1.893", "O -1.670 0.311 -1.084", "O -0.611 2.629 2.685", "O -0.117 1.998 0.096", "H -2.202 -3.983 -0.228", "H -3.394 -2.663 0.065", "H -3.277 -3.428 -1.569", "H 0.085 -0.828 1.173", "H -0.745 -1.170 -3.708", "H 2.134 -0.687 1.554", "H 1.510 -0.333 -1.480", "H 4.322 1.619 1.282", "H -0.506 2.203 0.986", "H -1.476 -0.929 1.509", "H -1.919 0.671 -1.951", "H -0.988 3.509 2.836", "H 0.362 2.769 2.626", "H 1.101 -2.267 -0.495", "H -0.712 1.307 -0.358"], "intermediate 3": ["C -0.130 0.730 -3.328", "Sn -0.400 0.833 -1.219", "O 0.392 2.682 -0.726", "O -1.733 -1.153 -1.442", "O 0.636 -0.208 0.112", "Sn 0.081 -1.235 1.771", "O 1.709 -2.442 1.819", "O -1.210 -2.484 0.742", "O -1.746 0.032 1.992", "F 0.938 0.234 2.904", "F -0.562 -2.022 3.518", "O -2.105 1.337 -0.215", "O 0.852 2.817 1.974", "O 3.055 -1.100 -0.533", "H -1.101 0.934 -3.800", "H 0.219 -0.278 -3.584", "H 0.609 1.491 -3.613", "H 1.152 2.909 -1.285", "H -2.537 -0.490 2.204", "H 2.319 -2.177 1.105", "H -0.788 -3.341 0.573", "H 0.715 2.759 0.996", "H 2.163 -0.687 -0.354", "H -2.106 2.290 -0.027", "H -1.972 0.578 1.161", "H -1.468 -1.678 -2.214", "H 0.886 1.887 2.280", "H -1.565 -1.746 -0.638", "H 3.696 -0.469 -0.174"], "saddle 4": ["C 2.911 -0.630 -1.735", "Sn 1.366 -0.423 -0.277", "O 0.213 0.819 -1.874", "O 2.234 1.452 0.575", "O -0.266 0.052 0.880", "Sn -2.349 -0.088 0.684", "O -2.261 0.754 -1.207", "O -2.169 -1.974 -0.180", "O -2.611 1.753 1.524", "F -2.425 -1.002 2.506", "F -4.375 -0.279 0.536", "O 0.172 -2.126 -1.055", "O 2.140 -1.538 1.256", "O 0.605 1.759 2.374", "H 3.783 -1.087 -1.248", "H 3.163 0.367 -2.118", "H 2.544 -1.271 -2.547", "H -0.788 0.847 -1.655", "H 1.579 1.734 1.405", "H -2.772 0.240 -1.850", "H 0.512 1.741 -1.926", "H -2.111 1.819 2.351", "H 0.050 0.863 1.638", "H -0.820 -2.127 -0.720", "H 0.151 -2.179 -2.024", "H -2.342 -2.669 0.475", "H 1.523 -1.571 2.002", "H 2.248 2.192 -0.054", "H 0.093 2.574 2.264"]}, "run_times": ["search by a learned potential (OrbMol-v2) plus a model of solvation (29 atoms): 601 s on 32 vCPUs (AMD EPYC).", "convergence of saddles, with the descents to their ends, by B3LYP-D4 in C-PCM water, in PySCF, 15 runs (29 atoms): 446 to 1,337 s each on 16 vCPUs (AMD EPYC, Intel Xeon).", "relaxation of the lowest candidates by B3LYP-D4 in C-PCM water, in PySCF, 7 runs (29 atoms): 421 to 983 s each on 16 vCPUs (AMD EPYC, Intel Xeon).", "search by a learned potential (OrbMol-v2) plus a model of solvation, 6 runs (11 to 29 atoms): 76 to 2,263 s each on 16 vCPUs (AMD EPYC, Intel Xeon).", "vibrations by B3LYP-D4 in C-PCM water, in PySCF, 9 runs (29 atoms): 792 to 1,392 s each on 32 vCPUs (AMD EPYC, Intel Xeon).", "def2-TZVPD single points in PySCF, in four functionals in SMD water, and in ωB97M-V also in C-PCM and a vacuum, 19 runs (29 atoms): 784 to 1,394 s each on 8 vCPUs (AMD EPYC, Intel Xeon).", "relaxation of the lowest candidates by B3LYP-D4 in C-PCM water, in PySCF (17 atoms): 384 s on 8 vCPUs (AMD EPYC).", "vibrations by B3LYP-D4 in C-PCM water, in PySCF (17 atoms): 332 s on 16 vCPUs (AMD EPYC).", "relaxation of the lowest candidates by B3LYP-D4 in C-PCM water, in PySCF, 7 runs (2 to 12 atoms): 12 to 130 s each on 4 vCPUs (AMD EPYC, Intel Xeon).", "vibrations by B3LYP-D4 in C-PCM water, in PySCF, 6 runs (2 to 12 atoms): 7 to 189 s each on 4 vCPUs (AMD EPYC, Intel Xeon).", "def2-TZVPD single points in PySCF, in four functionals in SMD water, and in ωB97M-V also in C-PCM and a vacuum, 6 runs (2 to 17 atoms): 11 to 413 s each on 4 vCPUs (AMD EPYC, Intel Xeon).", "search by a learned potential (OrbMol-v2) plus a model of solvation, 2 runs (2 to 8 atoms): 11 to 213 s each on 4 vCPUs (AMD EPYC)."]}